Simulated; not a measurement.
{"formula": "Cu2MgSnSe4", "space_group": "I-4", "property": "surface energy and band edges", "of": {"face": "(1 0 1)", "terminations": ["Se, with Mg at 0.77 Å beneath it as cut", "Cu, with Se at 0.64 Å, Cu at 1.29 Å, Se at 1.82 Å and Sn at 2.58 Å beneath it as cut"]}, "method": {"name": "r²SCAN on a slab", "program": "dft"}, "notes": ["The cut breaks 8.1 Cu–Se (2.42 to 2.43 Å) and 2.7 Mg–Se (2.57 Å) bonds per nm², for the two new faces together.", "The slab's two sides differ, so its energy and stress are their means, and any pair of numbers is in the order of the terminations.", "The slab is bare and stoichiometric. A learned potential (PET-OMat) chose its cut.", "The values leave out spin–orbit coupling.", "The remaining notes are on the crystal's structure and ground state.", "r²SCAN puts Cu's and Ag's filled d levels too high, so such a compound's gap is typically 0.6 to 1.1 eV too narrow, and can close."], "caution": "Some of these results are doubtful; see the notes after them.", "structure": {"cell": {"a": 5.754, "c": 11.597}, "sites": [["Cu", "2a", 0, 0, 0], ["Cu", "2c", 0, 0.5, 0.25], ["Mg", "2b", 0, 0, 0.5], ["Sn", "2d", 0, 0.5, 0.75], ["Se", "8g", 0.2267, 0.25, 0.1239]], "relaxed_in": "r²SCAN", "starting_structure": "a calculated one from the Open Quantum Materials Database", "slab": {"atoms": 32, "thickness_A": 20.6, "surface_cell": {"a": 5.75, "b": 7.08, "gamma": 114.0}}}, "values": {"mean_surface_energy_J_per_m2": null, "ionisation_energy_eV": null, "electron_affinity_eV": null}, "ground_state": {"method": "r²SCAN", "program": "dft", "energy_above_hull_meV_per_atom": 21, "magnetic_order": "none"}, "notes_on_the_results": {"notes": ["As cut, the slab seems to have an electric field inside, from a polar cut or from charge that passes between its sides, and it wasn't relaxed. Another termination of this face needn't have one. Such a field tilts a slab's levels, and makes its energy depend on its thickness. So its figures are unreliable, and none is given as a value."], "on_the_method": {"known_error": "None applies, since it gives no value."}}, "run_times": {"this_property": ["The learned potential PET-OMat, first guess at the structure, which DFT may not use (8 atoms): 13 s on 4 vCPUs (AMD EPYC).", "The learned potential PET-OMat, screening and relaxations of candidate slabs, 5 runs (at most 128 atoms): from 62 s (1 face) to 6.1 min (14 faces) on 16 vCPUs, summing to 13 min.", "r²SCAN single point, 30 runs: from 27 s (16 atoms, 84 k-points) to 6.2 min (64 atoms, 40 k-points, cell with vacuum) on 16 vCPUs (AMD EPYC), summing to 63 min.", "r²SCAN single point, 6 runs: from 25 s (8 atoms, 144 k-points) to 68 s (24 atoms, 9 k-points, cell with vacuum) on 4 vCPUs (AMD EPYC), summing to 4.5 min.", "r²SCAN relaxation in a fixed cell, 6 runs (cell with vacuum): from 57 s (24 atoms, 16 k-points, 8 steps) to 3.7 min (40 atoms, 36 k-points, 5 steps) on 16 vCPUs (AMD EPYC), summing to 14 min.", "HSE06 single point with band energies, 2 runs (8 atoms, 75 k-points): 30 s (bands at 1 k-point) and 1.9 min (bands at 3 k-points) on 16 vCPUs.", "HSE06 single point, 3 runs: from 23 s (8 atoms, 75 k-points) to 37 min (24 atoms, 16 k-points, cell with vacuum) on 16 vCPUs (AMD EPYC), summing to 49 min.", "r²SCAN single point with band energies, 2 runs (8 atoms, bands at 1 k-point): 11 s (75 k-points) and 15 s (5×5×5 k-mesh) on 4 vCPUs (AMD EPYC).", "Together these used 38 vCPU-hours.", "These runs were for 9 cuts of its faces together."]}}